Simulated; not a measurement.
{"formula": "Ga2O3", "crystal": "β-Ga2O3", "space_group": "C2/m", "property": "how much a point defect lowers the lattice thermal conductivity", "of": {"defect": "Ni on Ga's site", "site": "4i (0.3412, 0, 0.1853)", "charge": 1, "unpaired_electrons": 0, "guest's_distance_from_that_site_in_r²SCAN_Å": 0.09, "masses_amu": {"Ni": 58.7, "Ga": 69.7}, "1e20_per_cm3_as_percent_of_the_atoms": 0.11}, "series": ["Defects on Ga's site in β-Ga2O3, at a charge of +1, as scatterers of heat", "Ni on Ga's site in β-Ga2O3, at each charge, as a scatterer of heat", "Ni on Ga's site in different crystals, at a charge of +1, as a scatterer of heat"], "method": {"programs": "VASP 6.6.1 for the forces, phono3py 4.13 for three-phonon scattering and the Boltzmann equation, FourPhonon 1.3 for four-phonon scattering, and our own scripts for the sum over the three lowest branches, isotope scattering (by Tamura's formula), relaxations, force constants and T-matrix", "steps": ["The defect's spin and starting structure were taken from a separate search of ours in VASP, among several structures. By that search's energies in r²SCAN, set against HSE06's band edges, this is its stable charge for Fermi levels from 0 to 1.63 eV above the valence-band top, in a gap of 4.2 eV.", "It was relaxed in r²SCAN in supercells of 90 and 160 sites, and from r²SCAN's structure in HSE06 and in PBEsol in 90, each at that method's own lattice constants, in a uniform background charge. Its distances and stretching constants are given for the large supercell in r²SCAN, and for the small one in the other two.", "In each of those, force constants were calculated for the guest and its first neighbours, and for any far-moved or spin-bearing atoms and their neighbours, by moves of ±0.02 Å, with symmetry used for equivalent atoms. In r²SCAN's small supercell that was done for the nearest 16 atoms, out to about the second neighbours, and every method takes the outer ones' part from there. HSE06 and PBEsol take the change from the small supercell to the large one from r²SCAN. Further out, to about 9 Å, the change in the force constants comes from the defect's strain and the pure crystal's third-order constants.", "Each phonon's rate of scattering is the T-matrix's, which holds to all orders for one defect in an endless crystal (after Mingo and others, 2010). It's averaged over the defect's orientations, multiplied by the concentration, and added to the phonon's other rates. A rate that is given for a frequency is a weighted mean over the phonons within about 12% of it, each scaled to it as the fourth power (or within about 20% and as the square, for the pure crystal's). So near a sharp resonance it can be far from the rate at that very frequency. Mass and bonds interfere, so their separate parts don't add up to the whole. A resonance here is a frequency at which one scattering channel's phase shift rises through an odd multiple of π/2, where that channel scatters as strongly as it can. It may be sharp or very broad, and is counted only if the shift goes on by at least 0.1π before it falls back. The shifts are found with the crystal's spectrum smoothed over about 0.2% of its highest frequency, so a resonance that needs a sharper feature of that spectrum, such as a flat band's edge, isn't counted. In 200 tests on coarser grids of frequencies and wavevectors, 96% gave the same result within 3%. In the others the lowest resonance moved by up to 60%, or was found on only one grid.", "The pure crystal was relaxed in each method, at 0 K and with no thermal expansion. HSE06's was relaxed in r²SCAN with the hybrid's change in the forces and stress added, as found in a supercell of 90 atoms.", "Its harmonic force constants come from moving each atom by ±0.02 Å, in r²SCAN in a supercell of 160 atoms. HSE06's and PBEsol's are those, plus the method's own difference from r²SCAN in 90 atoms. Each supercell has one k-point, away from Γ, and a cutoff of 420 eV. The dipoles' long-range part has VASP's Born charges in PBEsol, and the electronic permittivity in r²SCAN from our DFT code. It's multiplied by 1.05 in HSE06 and 0.91 in PBEsol, as fitted to their distant force constants.", "Its third- and fourth-order constants were fitted to the forces in small, randomly shaken supercells, in r²SCAN and in PBEsol. HSE06 has no fit of its own. It takes r²SCAN's, with the third order multiplied by 0.99, the ratio of the two methods' cubic forces in one shaken supercell.", "The conductivity is the lattice's alone, with three-phonon, four-phonon and natural isotope scattering, and is a mean over directions unless one is named. Relaxation times were summed over a mesh of 2,990 wavevectors, except in the three lowest branches, which our own script summed over 6,000 distinct ones that crowd towards Γ. There the three- and four-phonon rates are interpolated, with the three-phonon ones near Γ calculated on meshes two and four times as fine. For longer waves than were calculated, both are taken to fall as the square of the frequency. What the full solution of the Boltzmann equation adds to the relaxation times' result was taken from a mesh of 126 wavevectors, and the tunnelling between branches was added."], "known_error": "This method missed our pass mark against measurements at 300 K. For 11 impurities that give few free carriers, r²SCAN's added thermal resistivity is typically off by a factor of 1.6, either way, where the mark was 1.5. The worst three are off by 2.5 to 3, and the conductivity itself typically by 22%. Of 21 pairs of their samples that differ clearly, 15 are in the right order. A twelfth impurity gave no result. No oxide is in that check. It's much worse for dopants that give free carriers. For five in Si, 3C-SiC and GaN, the measured added resistivity is typically four times r²SCAN's, and can be far more, probably because the carriers' own scattering is left out. So these values aren't those of a crystal with that many free carriers. The change in the force constants is cut off beyond the nearest atoms, in every method alike. Against r²SCAN's own forces for a frozen sound wave, on ten dopants, that put the bonds' part of the scattering off by about 10% in the middle of the acoustic band, and by a typical factor of 1.5 (2.7 at worst) at the lowest frequencies tested, either way. Against published calculations of 12 defects, r²SCAN's added resistivity is within 40% for nine. For three shallow dopants it's about two to four times smaller than theirs, which we haven't explained."}, "results": {"r²SCAN": {"mean_conductivity_at_300_K_without_free_carriers_W_per_m_K": {"pure": 19.0, "1e17 per cm³": 19.0, "1e18 per cm³": 19.0, "1e19 per cm³": 18.9, "1e20 per cm³": 17.9, "1e21 per cm³": 13.1}, "defects_per_cm3_that_lower_it_by": {"a tenth": 1.8e+20, "half": "over 1e21"}, "with_1e20_defects_per_cm3": {"fall_at_300_K_percent": 6.2, "added_thermal_resistivity_at_300_K_m_K_per_kW": 3.5, "conductivity_at_300_K_with_part_of_the_scattering_W_per_m_K": {"the change of mass alone": 19.0, "the change of the bonds alone": 17.9}, "other_conductivities_W_per_m_K": {"along a, at 300 K": {"pure": 14.1, "with_defects": 13.4}, "along b, at 300 K": {"pure": 24.5, "with_defects": 22.7}, "across a and b, at 300 K": {"pure": 18.6, "with_defects": 17.5}, "at 200 K": {"pure": 32.5, "with_defects": 29.2}, "at 400 K": {"pure": 13.6, "with_defects": 13.0}, "at 600 K": {"pure": 8.71, "with_defects": 8.48}, "with boundaries that limit free paths to 20 nm, at 300 K": {"pure": 6.17, "with_defects": 5.78}, "with boundaries that limit free paths to 100 nm, at 300 K": {"pure": 10.2, "with_defects": 9.42}, "with boundaries that limit free paths to 1000 nm, at 300 K": {"pure": 15.0, "with_defects": 13.9}}, "below_which_half_of_the_heat_is_carried_by_relaxation_times_at_300_K": {"frequency_THz": {"pure": 2.3}, "free_path_nm": {"pure": 79}}, "mean_scattering_rates_of_phonons_at_300_K_per_ns": {"1 THz": {"by_the_defects": 0.13, "by_their_mass_alone": 0.002, "by_their_bonds_alone": 0.13, "in_the_pure_crystal": 16}, "1.5 THz": {"by_the_defects": 0.66, "by_their_mass_alone": 0.011, "by_their_bonds_alone": 0.66, "in_the_pure_crystal": 36}, "2 THz": {"by_the_defects": 2.5, "by_their_mass_alone": 0.039, "by_their_bonds_alone": 2.4, "in_the_pure_crystal": 63}, "3 THz": {"by_the_defects": 9.6, "by_their_mass_alone": 0.2, "by_their_bonds_alone": 9.5, "in_the_pure_crystal": 130}, "4 THz": {"by_the_defects": 34, "by_their_mass_alone": 1.6, "by_their_bonds_alone": 33, "in_the_pure_crystal": 210}, "6 THz": {"by_the_defects": 62, "by_their_mass_alone": 2.8, "by_their_bonds_alone": 57, "in_the_pure_crystal": 320}}}, "lowest_resonance": {"frequency_THz": 5.2}, "the_guest's_neighbours": [{"to": "1 O", "distance_Å": 1.88, "stretching_constant_eV_per_Å2": 8.2}, {"to": "3 O", "distance_Å": 1.9, "stretching_constant_eV_per_Å2": 7.3}, {"to": "2 O", "distance_Å": 1.94, "stretching_constant_eV_per_Å2": 4.9}], "Ga's_neighbours_in_the_pure_crystal": [{"to": "3 O", "distance_Å": 1.95, "stretching_constant_eV_per_Å2": 6.1}, {"to": "1 O", "distance_Å": 2.01, "stretching_constant_eV_per_Å2": 3.3}, {"to": "2 O", "distance_Å": 2.08, "stretching_constant_eV_per_Å2": 1.2}], "principal_stiffnesses_against_moving_that_atom_alone_eV_per_Å2": {"Ni": [27.7, 32.2, 32.4], "Ga in the pure crystal": [13.7, 18.4, 19.8]}}, "HSE06": {"mean_conductivity_at_300_K_without_free_carriers_W_per_m_K": {"pure": 16.4, "1e17 per cm³": 16.4, "1e18 per cm³": 16.4, "1e19 per cm³": 16.3, "1e20 per cm³": 15.5, "1e21 per cm³": 11.7}, "defects_per_cm3_that_lower_it_by": {"a tenth": 2e+20, "half": "over 1e21"}, "with_1e20_defects_per_cm3": {"fall_at_300_K_percent": 5.5, "added_thermal_resistivity_at_300_K_m_K_per_kW": 3.5, "conductivity_at_300_K_with_part_of_the_scattering_W_per_m_K": {"the change of mass alone": 16.4, "the change of the bonds alone": 15.6}, "other_conductivities_W_per_m_K": {"along a, at 300 K": {"pure": 12.1, "with_defects": 11.6}, "along b, at 300 K": {"pure": 20.9, "with_defects": 19.5}, "across a and b, at 300 K": {"pure": 16.3, "with_defects": 15.5}, "at 200 K": {"pure": 27.7, "with_defects": 25.2}, "at 400 K": {"pure": 11.8, "with_defects": 11.3}, "at 600 K": {"pure": 7.61, "with_defects": 7.44}, "with boundaries that limit free paths to 20 nm, at 300 K": {"pure": 5.65, "with_defects": 5.32}, "with boundaries that limit free paths to 100 nm, at 300 K": {"pure": 9.04, "with_defects": 8.43}, "with boundaries that limit free paths to 1000 nm, at 300 K": {"pure": 13.1, "with_defects": 12.2}}, "below_which_half_of_the_heat_is_carried_by_relaxation_times_at_300_K": {"frequency_THz": {"pure": 2.2}, "free_path_nm": {"pure": 74}}, "mean_scattering_rates_of_phonons_at_300_K_per_ns": {"1 THz": {"by_the_defects": 0.11, "by_their_mass_alone": 0.002, "by_their_bonds_alone": 0.11, "in_the_pure_crystal": 21}, "1.5 THz": {"by_the_defects": 0.61, "by_their_mass_alone": 0.01, "by_their_bonds_alone": 0.59, "in_the_pure_crystal": 47}, "2 THz": {"by_the_defects": 2.5, "by_their_mass_alone": 0.04, "by_their_bonds_alone": 2.4, "in_the_pure_crystal": 82}, "3 THz": {"by_the_defects": 10, "by_their_mass_alone": 0.21, "by_their_bonds_alone": 10, "in_the_pure_crystal": 160}, "4 THz": {"by_the_defects": 37, "by_their_mass_alone": 1.9, "by_their_bonds_alone": 37, "in_the_pure_crystal": 280}, "6 THz": {"by_the_defects": 59, "by_their_mass_alone": 3.0, "by_their_bonds_alone": 53, "in_the_pure_crystal": 380}}}, "lowest_resonance": {"frequency_THz": 5.1}, "the_guest's_neighbours": [{"to": "3 O", "distance_Å": 1.88, "stretching_constant_eV_per_Å2": 7.9}, {"to": "1 O", "distance_Å": 1.88, "stretching_constant_eV_per_Å2": 7.4}, {"to": "2 O", "distance_Å": 1.93, "stretching_constant_eV_per_Å2": 5.0}], "Ga's_neighbours_in_the_pure_crystal": [{"to": "2 O", "distance_Å": 1.94, "stretching_constant_eV_per_Å2": 5.8}, {"to": "1 O", "distance_Å": 1.94, "stretching_constant_eV_per_Å2": 5.4}, {"to": "1 O", "distance_Å": 2.01, "stretching_constant_eV_per_Å2": 3.1}, {"to": "2 O", "distance_Å": 2.08, "stretching_constant_eV_per_Å2": 0.8}], "principal_stiffnesses_against_moving_that_atom_alone_eV_per_Å2": {"Ni": [30.2, 34.2, 34.5], "Ga in the pure crystal": [13.3, 17.4, 19.4]}}, "PBEsol": {"mean_conductivity_at_300_K_without_free_carriers_W_per_m_K": {"pure": 17.2, "1e17 per cm³": 17.2, "1e18 per cm³": 17.2, "1e19 per cm³": 17.1, "1e20 per cm³": 16.1, "1e21 per cm³": 11.7}, "defects_per_cm3_that_lower_it_by": {"a tenth": 1.7e+20, "half": "over 1e21"}, "with_1e20_defects_per_cm3": {"fall_at_300_K_percent": 6.4, "added_thermal_resistivity_at_300_K_m_K_per_kW": 4.0, "conductivity_at_300_K_with_part_of_the_scattering_W_per_m_K": {"the change of mass alone": 17.2, "the change of the bonds alone": 16.1}, "other_conductivities_W_per_m_K": {"along a, at 300 K": {"pure": 12.5, "with_defects": 11.8}, "along b, at 300 K": {"pure": 22.4, "with_defects": 20.7}, "across a and b, at 300 K": {"pure": 16.8, "with_defects": 15.7}, "at 200 K": {"pure": 29.1, "with_defects": 26.0}, "at 400 K": {"pure": 12.3, "with_defects": 11.8}, "at 600 K": {"pure": 7.93, "with_defects": 7.71}, "with boundaries that limit free paths to 20 nm, at 300 K": {"pure": 5.83, "with_defects": 5.44}, "with boundaries that limit free paths to 100 nm, at 300 K": {"pure": 9.48, "with_defects": 8.74}, "with boundaries that limit free paths to 1000 nm, at 300 K": {"pure": 13.8, "with_defects": 12.7}}, "below_which_half_of_the_heat_is_carried_by_relaxation_times_at_300_K": {"frequency_THz": {"pure": 2.2}, "free_path_nm": {"pure": 72}}, "mean_scattering_rates_of_phonons_at_300_K_per_ns": {"1 THz": {"by_the_defects": 0.18, "by_their_mass_alone": 0.0023, "by_their_bonds_alone": 0.18, "in_the_pure_crystal": 18}, "1.5 THz": {"by_the_defects": 0.92, "by_their_mass_alone": 0.012, "by_their_bonds_alone": 0.92, "in_the_pure_crystal": 40}, "2 THz": {"by_the_defects": 3.6, "by_their_mass_alone": 0.048, "by_their_bonds_alone": 3.6, "in_the_pure_crystal": 70}, "3 THz": {"by_the_defects": 11, "by_their_mass_alone": 0.22, "by_their_bonds_alone": 11, "in_the_pure_crystal": 140}, "4 THz": {"by_the_defects": 36, "by_their_mass_alone": 1.8, "by_their_bonds_alone": 35, "in_the_pure_crystal": 230}, "6 THz": {"by_the_defects": 74, "by_their_mass_alone": 2.1, "by_their_bonds_alone": 68, "in_the_pure_crystal": 350}}}, "lowest_resonance": {"frequency_THz": 4.9}, "the_guest's_neighbours": [{"to": "1 O", "distance_Å": 1.88, "stretching_constant_eV_per_Å2": 8.2}, {"to": "3 O", "distance_Å": 1.9, "stretching_constant_eV_per_Å2": 7.0}, {"to": "2 O", "distance_Å": 1.94, "stretching_constant_eV_per_Å2": 5.0}], "Ga's_neighbours_in_the_pure_crystal": [{"to": "3 O", "distance_Å": 1.95, "stretching_constant_eV_per_Å2": 5.7}, {"to": "1 O", "distance_Å": 2.02, "stretching_constant_eV_per_Å2": 3.2}, {"to": "2 O", "distance_Å": 2.08, "stretching_constant_eV_per_Å2": 1.2}], "principal_stiffnesses_against_moving_that_atom_alone_eV_per_Å2": {"Ni": [26.7, 31.2, 31.3], "Ga in the pure crystal": [12.6, 16.7, 18.4]}}}, "agreement": "At 300 K, 1e20 of these defects per cm³ lower the mean conductivity by 6.2% in r²SCAN, 5.5% in HSE06 and 6.4% in PBEsol. So the methods agree closely on the added resistivity, whose largest value is 1.16 times the smallest. Beside that of the Ga that it replaces, the guest's mean stiffness is 78% higher in r²SCAN, 98% higher in HSE06 and 87% higher in PBEsol. In every method the change of the bonds alone scatters more than that of mass. The lowest resonance is at 5.2 THz in r²SCAN, 5.1 THz in HSE06 and 4.9 THz in PBEsol.", "structure": {"host": {"cell_in_Å": {"r²SCAN": {"a": 12.276, "b": 3.047, "c": 5.822, "β": 103.8}, "HSE06": {"a": 12.285, "b": 3.042, "c": 5.807, "β": 103.736}, "PBEsol": {"a": 12.273, "b": 3.049, "c": 5.811, "β": 103.733}}, "sites_in_r²SCAN": [["Ga", "4i", 0.0907, 0.0, 0.295], ["Ga", "4i", 0.3412, 0.0, 0.1853], ["O", "4i", 0.1647, 0.0, 0.6094], ["O", "4i", 0.1733, 0.0, 0.0629], ["O", "4i", 0.4963, 0.0, 0.7561]], "starting_structure": "a measured one from the Crystallography Open Database"}, "the_guest's_place_in_r²SCAN_as_fractions_of_the_cell": [0.339, 0.0, 0.17], "nearby_atoms_in_r²SCAN_in_Å_from_the_guest_with_x_along_a_and_y_in_the_plane_of_a_and_b": [["Ni", 0.0, 0.0, 0.0], ["O", 1.83, 0.0, 0.41], ["O", -1.81, 0.0, -0.56], ["O", -0.34, -1.44, 1.19], ["O", -0.34, 1.44, 1.19], ["O", 0.18, -1.45, -1.28], ["O", 0.18, 1.45, -1.28], ["Ga", 0.0, 3.06, 0.08], ["Ga", 0.0, -3.06, 0.08], ["Ga", -1.73, -1.53, -2.02], ["Ga", -1.73, 1.53, -2.02], ["Ga", -3.21, 0.0, 0.74], ["Ga", 2.88, -1.52, 0.7], ["Ga", 2.88, 1.52, 0.7], ["Ga", 0.11, -1.5, 3.01], ["Ga", 0.12, 1.5, 3.01], ["Ga", 1.53, -1.51, -2.64], ["Ga", 1.53, 1.51, -2.64]]}, "notes": {"on all the methods": ["These values are for this defect alone, spread at random, with no clusters or precipitates. The higher concentrations may be far more than the crystal can dissolve.", "A charged defect comes with free carriers or with other defects that balance its charge, and their own scattering is left out, as is any heat that carriers conduct. For a shallow dopant, the free carriers can scatter more than the dopant does.", "The charge's pull on the ions is included only within the supercell. In 16 tests in r²SCAN, carrying it on to 11 Å by Coulomb's law typically raised the added resistivity by about 10% (from −4 to +21%), so it's probably a little low here, unless other charges screen that pull. The rates at the lowest frequencies typically rose by half, and at most nearly threefold, while some others fell. In 56 more tests it moved the lowest resonance by over 10% in about a tenth, and at most by a factor of two.", "Spin–orbit coupling is left out.", "In r²SCAN, the added resistivity at 1e20 per cm³ changes by 3.1% without the finest mesh of wavevectors, by relaxation times, and by 19% if the second neighbours' own force constants come from the strain alone. So the change in the bonds reaches far, and some of it probably lies beyond the atoms that were moved.", "One of the pure crystal's shear moduli can be found from its long waves in two ways, which elasticity requires to agree. As speeds of sound, they differ by 8% in r²SCAN, probably from errors in the supercell's most distant force constants. ", "The pure crystal's own force constants and scattering rates were calculated once beforehand, in 1,291 core-hours, which the runs below leave out.", "VASP prints its BRMIX warning once in a charged cell's first, rough run, since that starts from neutral atoms' density. That one is harmless."]}, "run_times": ["r²SCAN relaxation in VASP, 2 runs (90 atoms): 690 to 2,276 s each on 16 vCPUs (AMD EPYC).", "r²SCAN force constants in VASP, 5 runs (90 atoms): 1,693 to 5,923 s each on 16 vCPUs (AMD EPYC, Intel Xeon).", "the change in the force constants, and the supercell's stability, 4 runs: 2 s each on 4 vCPUs (AMD EPYC, Intel Xeon).", "r²SCAN relaxation in VASP, 2 runs (160 atoms): 752 to 4,367 s each on 32 vCPUs (AMD EPYC, Intel Xeon).", "r²SCAN force constants in VASP, 5 runs (160 atoms): 1,661 to 3,799 s each on 32 vCPUs (AMD EPYC, Intel Xeon).", "the T-matrix, and the Boltzmann equation in phono3py, 3 runs: 112 to 177 s each on 16 vCPUs (AMD EPYC, Intel Xeon).", "the scattering's phase shifts, for any resonances, 3 runs: 54 to 63 s each on 16 vCPUs (AMD EPYC, Intel Xeon).", "HSE06 relaxation in VASP (90 atoms): 1,889 s on 32 vCPUs (AMD EPYC).", "HSE06 force constants in VASP, 5 runs (90 atoms): 2,300 to 3,330 s each on 32 vCPUs (AMD EPYC).", "PBEsol relaxation in VASP (90 atoms): 287 s on 16 vCPUs (AMD EPYC).", "PBEsol force constants in VASP (90 atoms): 2,059 s on 16 vCPUs (AMD EPYC)."]}